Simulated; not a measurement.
{"formula": "AgGaO2", "space_group": "R-3m", "property": "relaxed structure and ground state", "method": {"name": "optB88-vdW", "program": "VASP 6.6.1", "in_general": "The crystal is relaxed with density functional theory in VASP, a plane-wave PAW code, using optB88-vdW, a nonlocal van der Waals functional, with spin. DFT starts from a learned potential's guess (PET-MAD or PET-OMat) where that lies near the starting structure, and from the starting structure too where the guess goes far. A few collinear magnetic orders are tried wherever a moment survives, and the relaxation keeps the starting symmetry unless such an order lowers it. All this is at 0 K, for perfectly ordered crystals, without zero-point energy, spin–orbit coupling or a Hubbard U. VASP gives the energies, forces and stresses, and our own optimiser moves the atoms and the cell, with the stress corrected for the finite cutoff."}, "structure": {"cell": {"a": 3.021, "c": 18.748}, "sites": [["Ag", "3a", 0, 0, 0], ["Ga", "3b", 0, 0, 0.5], ["O", "6c", 0, 0, 0.1126]], "relaxed_in": "optB88-vdW", "starting_structure": "a calculated one from the Open Quantum Materials Database", "before_relaxation": {"space_group": "R-3m", "cell": {"a": 2.991, "c": 18.741}, "sites": [["Ag", "3a", 0, 0, 0], ["Ga", "3b", 0, 0, 0.5], ["O", "6c", 0, 0, 0.1125]]}}, "values": {"volume_Å3_per_atom": 12.35, "density_g_per_cm3": 7.04, "formation_energy_eV_per_atom": -1.395, "band_gap_eV": 0.63, "least_direct_gap_eV": 1.74, "magnetic_order": "none"}, "notes_on_the_results": {"notes": ["Relaxed AgGaO₂: space group R-3m, 4 atoms in the primitive cell, 12.35 Å³ per atom, 7.04 g/cm³", "Neighbours: Ag has 2 O at 2.11 Å (180° apart) and 6 Ag at 3.02 Å. Ga has 6 O at 2.02 Å [GaO₆ octahedron, angles 83 to 97°]. O has 3 Ga at 2.02 Å and 1 Ag at 2.11 Å. The shortest Ga–Ga distance is 3.02 Å and Ag–Ga 3.58 Å.", "Formation energy: −1.395 eV per atom, from fcc Ag (space group Fm-3m), α-Ga (space group Cmce) and O₂ molecules.", "Magnetism: no moments. No lower state came from starting with parallel or opposed spins.", "Band gap (optB88-vdW): 0.63 eV, indirect, from the zone-boundary point k = (0, 0.5, 1) to Γ. The least direct gap is 1.74 eV, at Γ. Here k is in the reciprocal axes of the conventional cell."]}, "run_times": {"this_calculation": ["VASP, optB88-vdW single point, 4 runs: from 18 s (4 atoms, 256 k-points, light settings) to 62 s (8 atoms, 128 k-points, spin-polarised, light settings) on 16 vCPUs, summing to 2.2 min.", "The learned potential PET-OMat, finite-difference Hessian to precondition DFT's relaxation (4 atoms): 12 s on 4 vCPUs (AMD EPYC).", "VASP, optB88-vdW relaxation (4 atoms, 256 k-points, 3 steps): 65 s on 16 vCPUs (AMD EPYC).", "VASP, optB88-vdW single point with band energies (4 atoms, 400 k-points, bands at 277 k-points): 32 s on 16 vCPUs (AMD EPYC).", "Together these used 61 vCPU-minutes."]}}